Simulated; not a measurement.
{"formula": "TlAgSe2", "space_group": "P6_3/mcm", "property": "relaxed structure and ground state", "method": {"name": "r²SCAN", "program": "VASP 6.6.1", "in_general": "The crystal is relaxed with density functional theory in VASP, a plane-wave PAW code, using r²SCAN, a meta-GGA functional, with spin. DFT starts from a learned potential's guess (PET-MAD or PET-OMat) where that lies near the starting structure, and from the starting structure too where the guess goes far. A few collinear magnetic orders are tried wherever a moment survives, and the relaxation keeps the starting symmetry unless such an order lowers it. All this is at 0 K, for perfectly ordered crystals, without zero-point energy, spin–orbit coupling, a Hubbard U or long-range dispersion forces. VASP gives the energies, forces and stresses, and our own optimiser moves the atoms and the cell, with the stress corrected for the finite cutoff."}, "caution": "Some of these results are doubtful; see the notes after them.", "structure": {"cell": {"a": 10.303, "c": 7.382}, "sites": [["Tl", "2a", 0, 0, 0.25], ["Tl", "4c", "1/3", "2/3", 0.25], ["Ag", "6g", 0.2932, 0, 0.25], ["Se", "12i", 0.203, 0.406, 0]], "relaxed_in": "r²SCAN", "starting_structure": "a measured one from the Crystallography Open Database", "before_relaxation": {"space_group": "P-31m", "cell": {"a": 9.7, "c": 8.25}, "sites": [["Tl", "2e", 0, 0, 0.242], ["Tl", "4h", "1/3", "2/3", 0.242], ["Ag", "6k", 0.35, 0, 0.242], ["Se", "6i", 0.142, 0.858, 0], ["Se", "6j", 0.142, 0.858, 0.5]]}}, "values": {"volume_Å3_per_atom": 28.27, "density_g_per_cm3": 6.9, "formation_energy_eV_per_atom": 0.044, "cohesive_energy_eV_per_atom": 2.46, "band_gap_eV": 0.0, "magnetic_order": "none"}, "measured": ["The calculation began from the structure of COD 1509541 (Kristallografiya 10 199 1965)."], "notes_on_the_results": {"notes": ["Relaxed TlAgSe₂: space group P6_3/mcm, 24 atoms in the primitive cell, 28.27 Å³ per atom, 6.90 g/cm³", "The crystal began in space group P-31m with 24 atoms in the primitive cell, and ended within 0.03 Å of this higher symmetry.", "Neighbours: Tl1 has 3 Ag at 3.02 Å and 2 Tl at 3.69 Å. Tl2 has 6 Se at 2.97 Å [TlSe₆ trigonal prism]. Ag has 4 Se at 2.59 Å and 1 Tl at 3.02 Å [AgSe₄ square]. Se has 2 Ag at 2.59 Å (134° apart) and 2 Tl at 2.97 Å.", "DFT ends in this structure both from the starting structure and from a learned potential's guess.", "Formation energy: 0.044 eV per atom, from hcp Tl (space group P6_3/mmc), fcc Ag (space group Fm-3m) and trigonal Se (space group P3_121).", "Magnetism: no moments. No lower state came from starting with parallel spins.", "Band gap (r²SCAN): none, so it is a metal. The density of states at the Fermi level, averaged over about 0.1 eV, is 0.60 per eV per atom."], "on_the_method": {"caveats": ["This structure dates from 1965 and is probably wrong: it has flat rings of six Se, and most of its Tl has no bond to Se."]}}, "run_times": {"this_calculation": ["The learned potential PET-MAD, first guess at the structure, which DFT may not use (24 atoms): 13 s on 4 vCPUs (AMD EPYC).", "VASP, r²SCAN single point, 3 runs (24 atoms, light settings): from 11 min to 13 min (both of those: 12 k-points, spin-polarised) on 4 vCPUs (AMD EPYC), summing to 36 min.", "VASP, r²SCAN single point (24 atoms, 45 k-points, spin-polarised, light settings): 13 min on 16 vCPUs (AMD EPYC).", "The learned potential PET-OMat, finite-difference Hessian to precondition DFT's relaxation, 4 runs (24 atoms): 10 to 11 s each on 4 vCPUs (AMD EPYC), summing to 41 s.", "VASP, r²SCAN relaxation, 4 runs (24 atoms): from 7.2 min (12 k-points, 3 steps) to 52 min (12 k-points, 24 steps) on 16 vCPUs, summing to 1.8 h.", "VASP, r²SCAN single point with band energies (24 atoms, 81 k-points, bands at 44 k-points): 20 min on 16 vCPUs (AMD EPYC).", "Together these used 40 vCPU-hours."]}}